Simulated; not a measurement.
{"formula": "ScPuS3", "space_group": "Pnma", "property": "electric field gradients and quadrupole couplings", "method": {"name": "r²SCAN", "program": "dft", "known_error": "In our tests on 74 crystals, none a known magnet or with a U, 83 quadrupole couplings lay typically 10% from the measured ones, but small ones can be far off, and in four salts with nearly degenerate d orbitals Fe's Mössbauer splittings were mostly 1.6 to 3 times too large."}, "notes": ["The gradients are for atoms at rest. Vzz is the tensor's principal value of largest size. A coupling is the size of eQVzz/h, for the isotope's tabulated quadrupole moment Q (Stone, IAEA, INDC(NDS)-0833, 2021). A site's number counts its element's sites in the structure's order.", "Spin–orbit coupling is left out, which can move the gradients at and beside Pu. In our tests it moved some heavy elements' by next to nothing, and Bi's in Bi₂Se₃ by over half.", "The gradients are those of the magnetic state, whose order, uneven filling of the orbitals or slight distortion can give a site a gradient or an asymmetry that the structure's symmetry forbids. Where it makes a site's atoms differ, the largest is given. An NQR line leaves out the hyperfine field of that order, which would split it.", "The remaining notes are on the crystal's structure and ground state.", "A partly filled 5f shell has several states in r²SCAN, and a calculation can end in one that is up to 0.1 eV per atom above the lowest, with another gap and another ranking of the magnetic orders.", "r²SCAN puts the filled 5f levels of plutonium too high and the empty ones too low, so the real gap may be much wider than r²SCAN's.", "With spin–orbit coupling a gap in r²SCAN is usually too narrow, so it needn't be nearer the real one than the gap without.", "r²SCAN can choose the wrong magnetic order, or give one to a crystal that really has none."], "caution": "The crystal's structure or ground state is in some doubt; see the notes after the results.", "values": {"sites": {"Sc": {"Vzz_1e21_V_per_m2": 1.38, "asymmetry": 0.67, "Vzz_axis": "at 76° to its shortest bond (to S)", "isotope": "45Sc", "quadrupole_coupling_size_MHz": 7.34, "highest_NQR_line_MHz": 1.5}, "Pu": {"Vzz_1e21_V_per_m2": null}, "S1": {"Vzz_1e21_V_per_m2": -1.76, "asymmetry": 0.08, "isotope": "33S", "quadrupole_coupling_size_MHz": 2.96, "highest_NQR_line_MHz": 1.48}, "S2": {"Vzz_1e21_V_per_m2": -2.98, "asymmetry": 0.42, "isotope": "33S", "quadrupole_coupling_size_MHz": 5.0, "highest_NQR_line_MHz": 2.57}}}, "structure": {"cell": {"a": 7.137, "b": 9.53, "c": 6.456}, "sites": [["Sc", "4a", 0, 0, 0], ["Pu", "4c", 0.099, 0.25, 0.4618], ["S", "4c", 0.4577, 0.25, 0.6337], ["S", "8d", 0.1875, 0.5656, 0.6784]], "relaxed_in": "r²SCAN", "starting_structure": "a guess, made by putting other elements into another crystal's structure, and relaxing or resizing it with learned potentials"}, "ground_state": {"method": "r²SCAN", "program": "dft", "energy_above_hull_meV_per_atom": 11, "magnetic_order": "ferromagnetic", "kind_of_order_is_decided_in_this_method": false}, "notes_on_the_results": {"notes": ["In 10²¹ V/m², Vzz comes out as −25.4 (asymmetry 0.37) at Pu. That isn't given as a value, since the f shell may be partly filled, and this calculation can't be relied on for which of its orbitals are filled.", "The remaining notes are on the crystal's structure and ground state.", "The ground state's moments on plutonium are the spins alone, without the orbital moments that spin–orbit coupling brings. The real moments on plutonium, and their order, may be quite different, or they may vanish.", "The magnetic order is undecided, since the lowest states are too close to rank with confidence.", "The gap depends on the order: in r²SCAN and on the same k-points, another state, with opposed spins and no net moment, has a gap that is 0.15 eV wider."]}, "run_times": {"this_property": ["r²SCAN single point with electric field gradients (20 atoms, 96 k-points, spin-polarised): 2.6 min on 16 vCPUs (Intel Xeon)."]}}